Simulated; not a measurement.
{"formula": "MgNi2In2", "space_group": "P2_1/m", "property": "plasma frequency and Fermi velocity", "method": {"name": "r²SCAN", "program": "The DFT code and BoltzTraP2 26.3.1", "known_error": "In our tests on 28 metals, its plasma frequencies missed the measured ones by 13% in the median and were mostly too high, most of all in the magnets Fe and FeSn, at 1.7 and 2.6 times the measured."}, "notes": ["BoltzTraP2 interpolated the bands from 880 irreducible k-points. The sums over the Fermi surface are at 300 K, without spin–orbit coupling. The plasma frequency is Drude's, unscreened. All electrons are taken to have one mean free path λ, which isn't calculated. Correlations that make electrons heavier are left out."], "caution": "The crystal's structure or ground state is in some doubt; see the notes after the results.", "structure": {"cell": {"a": 5.173, "b": 4.299, "c": 8.101, "beta": 107.59}, "sites": [["Mg", "2e", 0.0578, 0.25, 0.2543], ["Ni", "2e", 0.8105, 0.25, 0.9085], ["Ni", "2e", 0.9018, 0.25, 0.5558], ["In", "2e", 0.3096, 0.25, 0.9457], ["In", "2e", 0.4241, 0.25, 0.6121]], "relaxed_in": "r²SCAN", "starting_structure": "a calculated one from the Alexandria database"}, "values": {"plasma_frequency_eV": 4.59, "rms_fermi_velocity_1e5_m_per_s": 5.04, "resistivity_times_mean_free_path_1e-16_ohm_m2": 12.4, "lowest_plasma_frequency_eV": 3.93, "highest_plasma_frequency_eV": 4.93, "resistivity_times_mean_free_path_along_best_axis_1e-16_ohm_m2": 10.7, "resistivity_times_mean_free_path_along_worst_axis_1e-16_ohm_m2": 16.8}, "ground_state": {"method": "r²SCAN", "program": "dft", "energy_above_hull_meV_per_atom": 57, "magnetic_order": "none"}, "notes_on_the_results": {"notes": ["The plasma frequency is 4.93 eV along b, 4.85 at 4° from a and 3.93 at 4° from the normal to the ab plane, with a root mean square of 4.59. On their own k-mesh, these sums have 0.55 states per eV and atom at the Fermi level.", "The resistivity times λ is 10.7 × 10⁻¹⁶ Ω m² along b, 11.3 at 2° from a and 16.8 at 2° from the normal to the ab plane, with a harmonic mean of 12.4.", "The remaining notes are on the crystal's structure and ground state.", "Another structure of this formula, one built by analogy with a form of MgPd₂In₂, in space group P-3m1, lies 52 meV per atom below the crystal."]}, "run_times": {"this_property": ["r²SCAN single point with band energies, 5 runs (10 atoms, 270 k-points): from 11 s (bands at 126 k-points) to 88 s (bands at 320 k-points) on 16 vCPUs (Intel Xeon), summing to 2.8 min.", "BoltzTraP2, band interpolation and Boltzmann transport, 3 runs (10 atoms, 6 bands): from 5 s (126 irreducible k-points) to 8 s (880 irreducible k-points) on 4 vCPUs (AMD EPYC), summing to 18 s.", "Together these used 47 vCPU-minutes."]}}